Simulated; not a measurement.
{"reaction": "[PbF₃]⁻ + F⁻ + H₂O ⇌ [PbF₄(H₂O)]²⁻", "what": "Binding of F⁻, to give Pb(II) with 4 × fluoride, at a net charge of −2", "ligand": {"name": "fluoride", "as_a_neutral_molecule": "HF", "SMILES_without_its_movable_protons,_and_with_its_donors_numbered": "[F-:1]"}, "about": "An equilibrium in water at 25 °C and infinite dilution, of the sort that decides what wet etches, cleans and polishes dissolve and keep in solution. A complex here has one central atom, and is given in its lowest form found, with whatever number of bound waters that has. Ions and ligands are crossed to fill series, so many of these species would really precipitate, polymerise or react further, or form too slowly to be seen, and none of that is considered.", "series": ["Binding of F⁻, to give M(II) with 4 × fluoride, at a net charge of −2", "Binding of L, with a charge of −1, to give Pb(II) with 4 × L, at a net charge of −2", "Binding of F⁻, to give Pb(II) with n × fluoride, at a net charge of +2 − n"], "method": {"solvent": "There are two models of the water, both inside a continuum. The fuller one gives each solute 12 explicit outer waters, beyond any that are bound to its centre. The other has no outer waters. The continuum has no hydrogen bonds, and hydrates small or highly charged ions too weakly, so without outer waters a reaction that neutralises charge is often too favourable by many powers of ten.", "structures": "The learned potential OrbMol-v2, with a cheap continuum and corrections from DFT, searched the number of bound waters, the donors, the protons' places, the shape and the conformation. The lowest forms were then relaxed in B3LYP-D4 by PySCF, in C-PCM water with SMD's radii, with def2-SVP on H to F, def2-TZVP on heavier atoms (less the main groups' f functions), and diffuse functions on N, chalcogens and halogens. They were ranked by their free energy in ωB97M-V, the main method, less 8 kJ/mol for each bound water, which is our estimate of its gain from outer waters. The lowest was given outer waters, as were any close second and any likely form with one or two more bound waters, which may last only among outer ones. The lowest of those was then taken, by that method and the potential's vibrations, or by DFT's own where those were in doubt. It's used in every method. The model with no outer waters uses the form from which that cluster was begun, which needn't be its own lowest. Except under its clusters, a species is described below as it is with no outer waters.", "outer_waters": "The learned potential searched about 250 arrangements of the outer waters on that form, and B3LYP-D4 relaxed the whole of the likeliest cluster in which the solute keeps its protons and ligands. Its vibrations are from one-sided differences of DFT's forces, less the potential's estimate of their anharmonic error. A solute X has the chemical potential of X(H₂O)₁₂, less that of (H₂O)₁₂ at a twelfth of the liquid's concentration. One minimum so stands for the liquid's many arrangements. Bound waters may come off as it relaxes, which leaves more than 12 outer ones, and those further ones are subtracted at water's own chemical potential. The solute's conformation isn't searched again among the waters, so it may keep an inner hydrogen bond that they would really open. A free ligand, or an ion with only water's ligands, usually has the mean of two or three independent searches. Any CCSD(T) value with outer waters is ωB97M-V's, plus what CCSD(T) changes in the reaction without them, in which each proton is for this counted as H₃O⁺ less H₂O. There is none if a species has another form among the waters.", "free_energies": "All methods share the terms for nuclear motion: a rigid rotor with B3LYP-D4's unscaled harmonic vibrations, from differences of its forces, with Grimme's free-rotor entropy for modes under about 100 cm⁻¹. Small imaginary wavenumbers, which waters' nearly free turns often give, count as real. The terms include the spin's multiplicity and the symmetry number, which for a complex and its clusters is that of its donors on the nearest ideal polyhedron, halved if it's chiral and its ligand isn't. A linear complex has the whole molecule's, if that is larger. Other forms, conformers and orbital degeneracy aren't counted. Solutes are at 1 mol/L, and water is the pure liquid.", "energies": "Final energies are single points by PySCF, in the def2-TZVPD basis with density fitting, in SMD's continuum of water at 25 °C, with SMD18's radii for Br and I and at least 2 Å for each metal. Elements past Kr have def2's scalar-relativistic core potentials, and there is no other relativity, no spin–orbit coupling and no counterpoise correction. The second continuum is C-PCM, with 1.2 times the van der Waals radii (1.32 Å for H, and at least 2.4 Å for metals) and no surface tensions. The values in a vacuum are on the same structures. There most ions with two or more negative charges don't bind their last electrons, which only the basis holds in. CCSD(T) is a composite estimate of its basis limit in a vacuum, with ωB97M-V's solvation energy added: Hartree–Fock in quadruple zeta, MP2's correlation extrapolated from triple and quadruple zeta (both by PySCF), and Psi4's DLPNO-CCSD(T) less its local MP2 in triple zeta, with its normal cut-offs, but for a tight one on pairs and looser ones on triples. The bases are jun-cc-pV(n+d)Z for H, B to F and Al to Cl, cc-pwCVnZ for the d block, and aug-cc-pwCVnZ less its highest diffuse shell for the heavier p block, with core potentials from Cu on. The d block's outer cores and the heavier p block's d shells are correlated, and other cores are frozen. On 14 small reactions of ours, the local approximation was 0.014 eV (0.6% of their mean size) from canonical CCSD(T) on average, and at most 0.04 eV (3%), and bound every complex a little too weakly.", "water": "With outer waters, a water molecule's chemical potential is the step from (H₂O)₁₂ to (H₂O)₁₃, by the means of about 16 searches of each. Without them, it's that of one molecule in the continuum, at 55.34 mol/L.", "properties": "Charges, spins and Wiberg's bond orders are of ωB97M-V's orbitals in SMD, in intrinsic atomic orbitals that are built on the free atoms' Hartree–Fock orbitals. The frontier levels are that calculation's too, where the lowest empty one is often a diffuse state, and the dipole is about the centre of mass.", "tests": "Of 464 species that were searched again with twice the starts, 13 came out over 14 kJ/mol lower with outer waters, which is 2.5 powers of ten in a constant, and 13 as much higher. The largest fall was 25 kJ/mol. Of 925 searches of outer waters on ions that had several, 1 ended over 25 kJ/mol above their middle one, or the lower of two. Such a stray is left out, but wouldn't be noticed in a complex with a ligand, which nearly always has only one. In 189 reactions with no outer waters, ωB97M-V/def2-QZVPPD was 2.9 kJ/mol from the main method on average (4.2% of their free energies' mean size). In 189 reactions with no outer waters, ωB97M-V by Psi4 was 0.9 kJ/mol from the main method on average (1.3% of their free energies' mean size).", "runs": "The runs below include those on rival forms, whose warnings needn't apply to the forms that are used."}, "results": [{"model": "with 12 outer waters", "equation": "[PbF₃]⁻ + F⁻ + H₂O ⇌ [PbF₄(H₂O)]²⁻", "known_error": "Against 553 binding constants that were measured, or follow from measured constants, ωB97M-V's values with 12 outer waters were 2.5 powers of ten off on average (50% of their mean size), with a mean error of +1.8. The other methods' average misses were: PBE0-D3(BJ) 3.3, r²SCAN-D4 2.9, CCSD(T) 2.5 (on 131). Between like-charged cases that differ only in the ion or the ligand, the 2741 changes were off by 67% of their measured mean size, and 92% of the 1754 of a power of ten or more had the right sign. Within one oxidation state, the 2708 changes were off by 67% of their measured mean size, and 92% of the 1736 of a power of ten or more had the right sign. The check of ωB97M-V, whose marks were 2 powers of ten, 50% and 85%, was missed. For the 270 with a ligand that we class, like this one, as binding by one donor, the mean error was +0.3, with a standard deviation of 1.9. For the 12 with this case's charges, the mean error was −0.8, with a standard deviation of 2.0. For the 24 with this ion, the mean error was +0.6, with a standard deviation of 2.6. For the 44 with this ligand, the mean error was +0.1, with a standard deviation of 1.5.", "scatter": "Independent searches of one solute's outer waters scatter by about 6 kJ/mol, which here is a standard deviation of about 1.5 in the value.", "log₁₀ K of binding": {"ωB97M-V": -1.8, "PBE0-D3(BJ)": -3.1, "r²SCAN-D4": -1.2}, "agreement": "The 3 methods agree in sign, and span 1.9, or 106% of ωB97M-V's value. They share the structures and the model of the water, whose errors aren't in that spread."}, {"model": "with no outer waters", "equation": "[PbF₃]⁻ + F⁻ ⇌ [PbF₄]²⁻", "known_error": "Against 553 binding constants that were measured, or follow from measured constants, ωB97M-V's values with no outer waters were 9.3 powers of ten off on average (185% of their mean size), with a mean error of +9.3. The other methods' average misses were: PBE0-D3(BJ) 10.0, r²SCAN-D4 10.1, LC-ωPBE-D3(BJ) 10.4, CCSD(T) 9.1 (on 188). Between like-charged cases that differ only in the ion or the ligand, the 2741 changes were off by 121% of their measured mean size, and 93% of the 1754 of a power of ten or more had the right sign. Within one oxidation state, the 2708 changes were off by 120% of their measured mean size, and 93% of the 1736 of a power of ten or more had the right sign. The check of ωB97M-V, whose marks were 2 powers of ten, 50% and 85%, was missed. For the 270 with a ligand that we class, like this one, as binding by one donor, the mean error was +6.9, with a standard deviation of 5.1. For the 12 with this case's charges, the mean error was +3.5, with a standard deviation of 5.4. For the 24 with this ion, the mean error was +7.2, with a standard deviation of 5.2. For the 44 with this ligand, the mean error was +14.4, with a standard deviation of 3.7.", "log₁₀ K of binding": {"ωB97M-V": 1.0, "PBE0-D3(BJ)": 0.5, "r²SCAN-D4": 1.9, "LC-ωPBE-D3(BJ)": -0.1, "CCSD(T)": 0.8}, "agreement": "The 5 methods differ in sign, and span 2.0, or 200% of ωB97M-V's value. They share the structures and the model of the water, whose errors aren't in that spread.", "in_another_continuum": {"ωB97M-V in C-PCM": 2.5}}], "free_energy's_parts_kJ_per_mol": {"ωB97M-V energy in a vacuum": 204.8, "ωB97M-V SMD solvation": -232.8, "B3LYP-D4 nuclear motion, with spin and symmetry": 22.6, "total with no outer waters": -5.4, "ωB97M-V change to the model with outer waters": 15.8, "total with 12 outer waters": 10.4}, "species": [{"species": "[PbF₃]⁻", "spin": "singlet", "coordination_number": 3, "shape": "trigonal pyramidal", "bonds_to_the_centre": [{"donor": "F", "B3LYP-D4_lengths_Å": [2.234, 2.234, 2.234], "ωB97M-V_bond_orders": [0.41, 0.41, 0.41]}], "ωB97M-V_charges_e": {"Pb": 1.3, "F, on average": -0.77}, "ωB97M-V_levels_eV": {"highest filled": -9.953, "lowest empty": 1.18}, "ωB97M-V_dipole_D": 11.33, "ωB97M-V_SMD_solvation_energy_kJ_per_mol": -309.3, "CCSD_T1_diagnostic": 0.0185, "B3LYP-D4_zero_point_energy_kJ_per_mol": 8.2, "B3LYP-D4_symmetric_stretch_of_the_bonds_to_the_centre_cm⁻¹": 359, "symmetry_number": 3, "searched": {"relaxations by the learned potential": 352, "constitutions ranked by DFT": 12, "forms that DFT began to relax": 10}, "forms_compared_with_outer_waters": {"about": "Each is from its own search, and as DFT left it. Their free energies are by ωB97M-V and the learned potential's vibrations, and are unsure by about 10 kJ/mol. ", "forms": [{"form": "[PbF₃]⁻", "spin": "singlet", "shape": "trigonal pyramidal", "donors": {"F": 3}, "free_energy_kJ_per_mol": 0}, {"form": "[PbF₃(H₂O)₂]⁻", "spin": "singlet", "shape": "square pyramidal", "donors": {"F": 3, "H₂O": 2}, "free_energy_kJ_per_mol": 24}]}, "its_clusters_with_outer_waters": [{"hydrogen_bonds_given_to_the_outer_waters": 0, "hydrogen_bonds_taken_from_them": 6, "ωB97M-V_charge_on_them_e": -0.4, "B3LYP-D4_bonds_to_the_centre_Å": {"F": [2.261, 2.263, 2.275]}, "ωB97M-V_chemical_potential_less_that_with_no_outer_waters_kJ_per_mol": -29.1}]}, {"species": "F⁻", "spin": "singlet", "ωB97M-V_most_negative_donor's_charge_e": -1.0, "ωB97M-V_levels_eV": {"highest filled": -10.196, "lowest empty": 3.901}, "ωB97M-V_dipole_D": 0.0, "ωB97M-V_SMD_solvation_energy_kJ_per_mol": -358.7, "CCSD_T1_diagnostic": 0.0207, "B3LYP-D4_zero_point_energy_kJ_per_mol": 0.0, "symmetry_number": 1, "its_clusters_with_outer_waters": [{"hydrogen_bonds_given_to_the_outer_waters": 0, "hydrogen_bonds_taken_from_them": 5, "ωB97M-V_charge_on_them_e": -0.36, "ωB97M-V_chemical_potential_less_that_with_no_outer_waters_kJ_per_mol": -73.5}, {"hydrogen_bonds_given_to_the_outer_waters": 0, "hydrogen_bonds_taken_from_them": 4, "ωB97M-V_charge_on_them_e": -0.35, "ωB97M-V_chemical_potential_less_that_with_no_outer_waters_kJ_per_mol": -68.4}, {"hydrogen_bonds_given_to_the_outer_waters": 0, "hydrogen_bonds_taken_from_them": 4, "ωB97M-V_charge_on_them_e": -0.33, "ωB97M-V_chemical_potential_less_that_with_no_outer_waters_kJ_per_mol": -70.5}]}, {"species": "[PbF₄]²⁻", "spin": "singlet", "coordination_number": 4, "shape": "seesaw", "bonds_to_the_centre": [{"donor": "F", "B3LYP-D4_lengths_Å": [2.257, 2.258, 2.412, 2.413], "ωB97M-V_bond_orders": [0.39, 0.39, 0.29, 0.29]}], "ωB97M-V_charges_e": {"Pb": 1.22, "F, on average": -0.81}, "ωB97M-V_levels_eV": {"highest filled": -9.125, "lowest empty": 1.22}, "ωB97M-V_dipole_D": 10.23, "ωB97M-V_SMD_solvation_energy_kJ_per_mol": -900.7, "CCSD_T1_diagnostic": 0.0185, "B3LYP-D4_zero_point_energy_kJ_per_mol": 9.8, "B3LYP-D4_symmetric_stretch_of_the_bonds_to_the_centre_cm⁻¹": 332, "symmetry_number": 2, "searched": {"relaxations by the learned potential": 352, "constitutions ranked by DFT": 9, "forms that DFT began to relax": 17}, "B3LYP-D4_harmonic_wavenumbers_cm⁻¹": "72 77 124 146 156 179 250 304 332", "B3LYP-D4_atoms_Å": "Pb 0.000 0.000 0.000; F -1.528 1.309 1.023; F 0.996 -0.375 1.991; F 1.369 1.986 -0.062; F -1.452 -1.828 0.609", "its_clusters_with_outer_waters": [{"its_form_in_this_cluster": {"form": "[PbF₄(H₂O)]²⁻", "spin": "singlet", "shape": "square pyramidal", "donors": {"F": 4, "H₂O": 1}}, "hydrogen_bonds_given_to_the_outer_waters": 2, "hydrogen_bonds_taken_from_them": 8, "ωB97M-V_charge_on_them_e": -0.53, "B3LYP-D4_bonds_to_the_centre_Å": {"F": [2.31, 2.348, 2.427, 2.496], "H₂O": [2.92]}, "ωB97M-V_chemical_potential_less_that_with_no_outer_waters_kJ_per_mol": -84.1}], "the_first_cluster's_B3LYP-D4_atoms_Å": "Pb 0.000 0.000 0.000; F -1.530 1.773 0.169; F 0.186 0.224 2.291; F 1.966 1.537 0.066; F -1.863 -1.475 0.496; O 1.795 -2.210 0.646; H 1.457 -2.340 1.561; H 2.545 -1.578 0.745; O 0.695 -2.198 3.237; H -0.219 -2.553 3.169; H 0.561 -1.248 3.002; O -2.640 -0.300 4.201; H -3.501 -0.375 4.639; H -2.776 0.381 3.492; O 3.706 -0.199 0.887; H 3.094 0.515 0.550; H 4.434 -0.236 0.250; O -3.053 1.644 2.318; H -2.748 2.446 2.802; H -2.482 1.641 1.507; O -1.759 3.856 3.430; H -0.992 3.321 3.733; H -1.483 4.130 2.523; O -4.887 -2.799 2.341; H -3.953 -2.942 2.602; H -4.824 -1.977 1.803; O -2.055 -2.643 2.840; H -2.262 -1.847 3.386; H -1.960 -2.262 1.927; O 1.776 3.586 1.676; H 1.883 2.806 1.067; H 1.453 3.192 2.515; O -4.301 -0.525 0.798; H -4.175 0.239 1.387; H -3.377 -0.855 0.639; O -0.796 4.247 0.831; H 0.148 4.114 1.088; H -1.079 3.350 0.528; O 0.509 2.282 3.838; H 0.375 1.459 3.292; H 0.926 1.990 4.662"}], "run_times": ["a search by a learned potential (OrbMol-v2, with a cheap continuum), with single points by B3LYP-D4 in C-PCM water in PySCF, 3 runs (3 to 8 atoms): 18 to 97 s each on 8 vCPUs (AMD EPYC, Intel Xeon).", "relaxation of the likeliest forms by B3LYP-D4 in C-PCM water, in PySCF, 3 runs (3 to 8 atoms): 17 to 192 s each on 4 vCPUs (AMD EPYC, Intel Xeon).", "a search by a learned potential (OrbMol-v2, with a cheap continuum), with single points and forces by B3LYP-D4 in C-PCM water in PySCF, 2 runs (14 to 16 atoms): 173 to 267 s each on 8 vCPUs (AMD EPYC, Intel Xeon).", "relaxation of the likeliest forms by B3LYP-D4 in C-PCM water, in PySCF, 2 runs (14 to 16 atoms): 233 to 271 s each on 8 vCPUs (Intel Xeon).", "vibrations by B3LYP-D4 in C-PCM water, in PySCF, 3 runs (3 to 5 atoms): 5 to 47 s each on 4 vCPUs (AMD EPYC).", "def2-TZVPD single points in PySCF, in four functionals in SMD water, and in ωB97M-V also in C-PCM and a vacuum, 5 runs (1 to 5 atoms): 8 to 87 s each on 4 vCPUs (AMD EPYC).", "a search for forms with more bound waters by a learned potential (OrbMol-v2, with a cheap continuum), with single points by B3LYP-D4 in C-PCM water in PySCF, 2 runs (10 to 11 atoms): 33 to 45 s each on 8 vCPUs (AMD EPYC, Intel Xeon).", "a search of outer waters by a learned potential (OrbMol-v2, with a cheap continuum), 7 runs (37 to 47 atoms): 409 to 784 s each on 32 vCPUs (AMD EPYC, Intel Xeon).", "relaxation with outer waters by B3LYP-D4 in C-PCM water, in PySCF, 7 runs (37 to 47 atoms): 219 to 954 s each on 16 vCPUs (AMD EPYC, Intel Xeon).", "def2-TZVPD single points in PySCF, in three functionals in SMD water, 4 runs (40 to 47 atoms): 499 to 884 s each on 16 vCPUs (AMD EPYC, Intel Xeon).", "vibrations with outer waters by B3LYP-D4 in C-PCM water, in PySCF, 5 runs (37 to 41 atoms): 590 to 1,361 s each on 32 vCPUs (AMD EPYC, Intel Xeon).", "single point by B3LYP-D4 in C-PCM water, in PySCF (1 atoms): 10 s on 4 vCPUs (AMD EPYC).", "def2-TZVPD single points in PySCF, in three functionals in SMD water, 3 runs (37 atoms): 510 to 528 s each on 8 vCPUs (AMD EPYC)."]}